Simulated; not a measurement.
{"formula": "Rb3Ac3NpS8", "space_group": "R-3m", "property": "magnetic ordering temperature, exchange couplings and magnons", "method": {"name": "r²SCAN+rVV10 fit to collinear orders' energies, with a classical Monte Carlo", "program": "The DFT code and UppASD 6.0.2", "known_error": "Our tests had too few crystals with such spins to give its error."}, "notes": ["These values belong to the calculated collinear order, which may well not be the real one, and another order would have others.", "The couplings are from the energies of collinear orders, with the relaxed crystal held. 6 runs were made, in cells of up to 30 atoms. The k-meshes have 12 to 16 points.", "The Curie–Weiss temperature is much rougher than an ordering temperature, and can have the wrong sign where couplings compete.", "With the same couplings, quantum spins S would have mean-field and Curie–Weiss temperatures (S + 1)/S times as large as these classical ones.", "The remaining notes are on the crystal's structure and ground state.", "A partly filled 5f shell has several states in r²SCAN, and a calculation can end in one that is up to 0.1 eV per atom above the lowest, with another gap and another ranking of the magnetic orders.", "The ground state's moments on neptunium are the spins alone, without the orbital moments that spin–orbit coupling brings. The real moments on neptunium, and their order, may be quite different, or they may vanish.", "r²SCAN puts the filled 5f levels of neptunium too high and the empty ones too low, so the real gap may be much wider than r²SCAN's.", "With spin–orbit coupling a gap in r²SCAN+rVV10 is usually too narrow, so it needn't be nearer the real one than the gap without.", "r²SCAN+rVV10 can choose the wrong magnetic order, or give one to a crystal that really has none."], "caution": "Some of these results are doubtful; see the notes after them.", "structure": {"cell": {"a": 8.684, "c": 23.098}, "sites": [["Rb", "9d", 0.5, 0, 0.5], ["Ac", "9e", 0.5, 0, 0], ["Np", "3a", 0, 0, 0], ["S", "6c", 0, 0, 0.2642], ["S", "18h", 0.1531, 0.8469, 0.0642]], "relaxed_in": "r²SCAN+rVV10", "starting_structure": "a calculated one from the Alexandria database"}, "values": {"curie_temperature_K": null}, "ground_state": {"method": "r²SCAN+rVV10", "program": "dft", "energy_above_hull_meV_per_atom": 44, "magnetic_order": "ferromagnetic", "kind_of_order_is_decided_in_this_method": false}, "notes_on_the_results": {"notes": ["The fit is too poor for any of the figures below to be given as a value. Such a misfit comes from couplings of more than two spins, from orbitals that are filled differently in different orders, or from longer couplings than could be fitted.", "They are fitted to E = −Σ J e·e over pairs of unit vectors, so a positive J favours parallel spins. There are 2 couplings, out to 9.2 Å, which take in those of longer bonds. Of the couplings, 1 is too small to tell from none, and taken as none. The fit misses the energies by 44 meV per spin, where those energies span 120 meV per spin. The spins are Np 3.0 μB, by the orders' net moments. Spin–orbit coupling is left out, and the functional describes the f moments of Np badly, so what follows may be far from the truth.", "The chief couplings in meV, each with the first atom's number of such neighbours: Np–Np −15.7 (6 at 8.68 Å).", "All of one atom's couplings add up to: Np −93.9 meV.", "Cooled in UppASD, the model ends in a spiral or canted state, 70 meV per spin below this order. In that state the Np–Np pairs at 8.68 Å that are parallel in this order have a mean cosine of −0.50. The gain is under twice what the fit misses its own energies by, so it doesn't show which state is really lower.", "In a classical Monte Carlo (UppASD) the cooled state orders at 57 K, against 182 K in mean field. That state isn't the collinear order that was calculated. In one direction its order has next to no stiffness, since its layers or chains are hardly coupled or since couplings cancel, and a lone layer or chain of such spins never quite orders. So the Monte Carlo's figure is only an estimate: the temperature at which the order spreads across the finite sample that was simulated, or across one of its layers. Whether and where the real crystal orders would depend on its anisotropy and on quantum fluctuations, which are left out. The Curie–Weiss temperature is −363 K for these classical spins.", "The remaining notes are on the crystal's structure and ground state.", "The magnetic order is undecided, since the lowest states are too close to rank with confidence."]}, "run_times": {"this_property": ["r²SCAN+rVV10 single point, 6 runs (30 atoms, spin-polarised): from 88 s (16 k-points) to 5.8 min (15 k-points) on 16 vCPUs (Intel Xeon), summing to 21 min.", "UppASD, classical Heisenberg Monte Carlo temperature scan with the model's ground state (1 spin and 3 couplings per cell, supercells of some thousands of spins): 40 s on 16 vCPUs (AMD EPYC).", "Together these used 5.6 vCPU-hours."]}}